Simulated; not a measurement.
{"material": "amorphous Ta₀.₆Ge₀.₄O₂.₃ on Ge", "family": "amorphous insulators on silicon, germanium and other cubic channels", "design": {"channel": "Ge", "host": "Ta", "guest": "Ge", "share": 0.4, "nitrogen": 0}, "what": "one periodic stack of amorphous Ta₀.₆Ge₀.₄O₂.₃ and Ge(001), with two interfaces", "formula": "Ta24Ge104O108", "method": "A stack is periodic, with two abrupt interfaces on Ge(001), and has no native oxide, interlayer, hydrogen or fixed charge. The insulator has just enough extra anions to take the electrons of the faces' cut bonds. The insulator was melted and quenched between the faces by the learned potential PET-MAD, with every mass set to 25 u, under restraints that keep the channel whole, its back bonds free of anions, the anions apart and the film unpolarised. Then r²SCAN relaxed it for up to about eight steps at one k-point, with the channel's inner planes held, and lined up the two sides by the potentials at their atoms. The insulator's edges are medians over 6 cells of the glass alone, which PET-MAD quenched and r²SCAN relaxed. They are from PBE0 with 1/ε∞ of exact exchange, in one snapshot of PET-MAD's zero-point and 300 K vibrations. The channel's edges are HSE06's at r²SCAN's lattice, with the valence edge raised as spin–orbit coupling raises r²SCAN's. The code is our DFT code, but for the channel's lattice and spin–orbit shift and the glass's ε∞, which are VASP's.", "check_against_measurements": {"summary": "This method failed its check, against internal photoemission from one group on 12 channels and photoemission from seven groups on silicon. Between channels, a change in the insulator's conduction edge over the channel's valence edge was 0.68 eV off (root mean square), where 0.5 was allowed and predicting no change gives 0.70. A change of insulator was 0.69 eV off for electrons, against 0.64, and 0.87 for holes, against 0.92. Without silica, both were about twice as far off as predicting no change. Against internal photoemission, the conduction edges of insulators other than silica lay 0.5 eV too low on silicon, on average, and 0.5 eV too high on germanium. Barriers for holes were 0.7 eV too high on average, and Al₂O₃'s and HfO₂'s on silicon 0.9 to 2.3 eV too high. Nine of the alloy channels weren't compared, SiGe among them. The channel's gap, which the barrier for electrons subtracts, is unchecked, as are the density, the permittivity and the bonds.", "properties": {}}, "caveats": ["The potential feels no long-range field, and it sets where the ions near the interface end up, and so the interface's dipole. Melting eight pairs again in r²SCAN moved their mean barriers by up to 0.7 eV, and the standard errors leave that out.", "A stack has a gap if r²SCAN gives it over 0.3 eV at its one k-point. The others are averaged in, and the mean is unsound if they are the majority.", "By our own rule, a cell is partly crystallised if its cations' strongest Bragg peak is over half a perfect crystal's. Glassy ones have 0.15 to 0.4 of it, and some lie between.", "The hybrid's gaps of these glasses can miss those of real films by about 2 eV either way. Silica's is 9.9 eV against a measured 8.9 (Afanas'ev and Stesmans, 2000)."], "this_stack": {"electron_barrier_ev": 2.337, "hole_barrier_ev": 3.303, "r2scan_gap_at_one_k_point_ev": 0.828}, "mean_of_all_stacks": {"electron_barrier_ev": 1.838, "hole_barrier_ev": 3.802, "percent_with_a_gap": 90.0}, "partly_crystallised": false, "strongest_bragg_peak_of_the_cations": 0.219, "mean_atom_of_the_channel_faces": {"bonds_to_insulator_anions": 2.062, "bonds_to_insulator_cations": 0.0, "bonds_along_the_face": 0.0, "share_with_under_four_bonds": 0.0}, "largest_force_left_ev_angstrom": 0.418, "quench_ps": 15.0, "structure_from_learned_potential": {"lattice_angstrom": [[11.361, 0.0, 0.0], [0.0, 11.361, 0.0], [0.0, 0.0, 32.981]], "sites_fractional": [["Ge", 0.9854, 0.9794, 0.4244], ["Ge", 0.2914, 0.2859, 0.426], ["Ge", 0.0379, 0.5379, 0.4355], ["Ge", 0.2326, 0.7586, 0.4294], ["Ge", 0.542, 0.0232, 0.4405], ["Ge", 0.7554, 0.2307, 0.4331], ["Ge", 0.4825, 0.5046, 0.4301], ["Ge", 0.779, 0.7763, 0.4303], ["Ge", 0.1312, 0.3863, 0.3899], ["Ge", 0.3939, 0.1252, 0.3912], ["Ge", 0.1227, 0.8757, 0.3815], ["Ge", 0.3728, 0.6391, 0.3873], ["Ge", 0.6358, 0.3825, 0.394], ["Ge", 0.8774, 0.1256, 0.3849], ["Ge", 0.6316, 0.8834, 0.3901], ["Ge", 0.8853, 0.6281, 0.3902], ["Ge", 0.0061, 0.2563, 0.3462], ["Ge", 0.2576, 0.0068, 0.3461], ["Ge", 0.9993, 0.7474, 0.3427], ["Ge", 0.2523, 0.507, 0.3446], ["Ge", 0.5109, 0.2555, 0.347], ["Ge", 0.751, 0.0018, 0.3437], ["Ge", 0.5052, 0.7578, 0.3463], ["Ge", 0.7553, 0.5033, 0.3477], ["Ge", 0.125, 0.125, 0.3014], ["Ge", 0.375, 0.375, 0.3014], ["Ge", 0.125, 0.625, 0.3014], ["Ge", 0.375, 0.875, 0.3014], ["Ge", 0.625, 0.125, 0.3014], ["Ge", 0.875, 0.375, 0.3014], ["Ge", 0.625, 0.625, 0.3014], ["Ge", 0.875, 0.875, 0.3014], ["Ge", 0.0, 0.0, 0.2583], ["Ge", 0.25, 0.25, 0.2583], ["Ge", 0.0, 0.5, 0.2583], ["Ge", 0.25, 0.75, 0.2583], ["Ge", 0.5, 0.0, 0.2583], ["Ge", 0.75, 0.25, 0.2583], ["Ge", 0.5, 0.5, 0.2583], ["Ge", 0.75, 0.75, 0.2583], ["Ge", 0.125, 0.375, 0.2153], ["Ge", 0.375, 0.125, 0.2153], ["Ge", 0.125, 0.875, 0.2153], ["Ge", 0.375, 0.625, 0.2153], ["Ge", 0.625, 0.375, 0.2153], ["Ge", 0.875, 0.125, 0.2153], ["Ge", 0.625, 0.875, 0.2153], ["Ge", 0.875, 0.625, 0.2153], ["Ge", 0.0, 0.25, 0.1722], ["Ge", 0.25, 0.0, 0.1722], ["Ge", 0.0, 0.75, 0.1722], ["Ge", 0.25, 0.5, 0.1722], ["Ge", 0.5, 0.25, 0.1722], ["Ge", 0.75, 0.0, 0.1722], ["Ge", 0.5, 0.75, 0.1722], ["Ge", 0.75, 0.5, 0.1722], ["Ge", 0.125, 0.125, 0.1292], ["Ge", 0.375, 0.375, 0.1292], ["Ge", 0.125, 0.625, 0.1292], ["Ge", 0.375, 0.875, 0.1292], ["Ge", 0.625, 0.125, 0.1292], ["Ge", 0.875, 0.375, 0.1292], ["Ge", 0.625, 0.625, 0.1292], ["Ge", 0.875, 0.875, 0.1292], ["Ge", 0.9905, 0.0055, 0.0844], ["Ge", 0.2522, 0.25, 0.0855], ["Ge", 0.9953, 0.5008, 0.0854], ["Ge", 0.2508, 0.7535, 0.086], ["Ge", 0.4947, 0.0012, 0.0848], ["Ge", 0.7436, 0.2589, 0.0869], ["Ge", 0.4938, 0.5024, 0.086], ["Ge", 0.7466, 0.7581, 0.0852], ["Ge", 0.124, 0.3745, 0.0441], ["Ge", 0.3758, 0.128, 0.0403], ["Ge", 0.1233, 0.8788, 0.045], ["Ge", 0.3735, 0.6294, 0.0418], ["Ge", 0.6367, 0.397, 0.0442], ["Ge", 0.8611, 0.1397, 0.0413], ["Ge", 0.6258, 0.8878, 0.0403], ["Ge", 0.867, 0.6284, 0.0434], ["Ge", 0.0118, 0.2396, 0.0004], ["Ge", 0.2195, 0.0229, 0.0005], ["Ge", 0.012, 0.7382, 0.0038], ["Ge", 0.2166, 0.5252, 0.0021], ["Ge", 0.5148, 0.2599, 0.0044], ["Ge", 0.711, 0.0503, 0.994], ["Ge", 0.5334, 0.7292, 0.0017], ["Ge", 0.7539, 0.529, 0.9891], ["O", 0.9973, 0.787, 0.7326], ["O", 0.8762, 0.447, 0.7349], ["O", 0.537, 0.0952, 0.5541], ["O", 0.526, 0.9564, 0.4885], ["Ta", 0.4948, 0.6909, 0.8323], ["Ge", 0.2194, 0.2001, 0.5196], ["O", 0.7665, 0.6969, 0.745], ["O", 0.0744, 0.2483, 0.526], ["O", 0.6741, 0.3823, 0.7091], ["O", 0.0703, 0.8751, 0.5263], ["O", 0.7038, 0.459, 0.7877], ["Ta", 0.4617, 0.2181, 0.5797], ["O", 0.9807, 0.2664, 0.7012], ["Ta", 0.9113, 0.8663, 0.5463], ["O", 0.2417, 0.9732, 0.9503], ["O", 0.5704, 0.3301, 0.5992], ["Ta", 0.1004, 0.7283, 0.9122], ["O", 0.7886, 0.19, 0.7398], ["O", 0.7867, 0.8345, 0.8867], ["Ge", 0.871, 0.8024, 0.7597], ["O", 0.4033, 0.1479, 0.7093], ["O", 0.9584, 0.6765, 0.8838], ["O", 0.4485, 0.5921, 0.9209], ["O", 0.2517, 0.7334, 0.9398], ["O", 0.4847, 0.5318, 0.8314], ["O", 0.4876, 0.3294, 0.6715], ["Ta", 0.3911, 0.5185, 0.7744], ["O", 0.2529, 0.48, 0.9533], ["Ge", 0.1669, 0.9498, 0.4962], ["Ge", 0.0786, 0.2117, 0.7385], ["Ta", 0.819, 0.6937, 0.8554], ["Ge", 0.8203, 0.3131, 0.7097], ["O", 0.1194, 0.1207, 0.6357], ["O", 0.4962, 0.5326, 0.6487], ["O", 0.4727, 0.7926, 0.6696], ["O", 0.9348, 0.7104, 0.5208], ["O", 0.7076, 0.5674, 0.6763], ["O", 0.9236, 0.2085, 0.5861], ["O", 0.3803, 0.1564, 0.622], ["O", 0.437, 0.1777, 0.8948], ["Ta", 0.2766, 0.1328, 0.6718], ["Ge", 0.395, 0.7375, 0.9237], ["O", 0.884, 0.881, 0.4495], ["O", 0.2521, 0.3029, 0.6762], ["O", 0.5518, 0.7567, 0.5366], ["O", 0.6034, 0.165, 0.9666], ["O", 0.5559, 0.3776, 0.9172], ["O", 0.8925, 0.7538, 0.8101], ["O", 0.0117, 0.5149, 0.8041], ["O", 0.9964, 0.4314, 0.8842], ["O", 0.0078, 0.1253, 0.776], ["O", 0.5999, 0.0101, 0.6862], ["O", 0.2465, 0.2095, 0.4685], ["Ta", 0.2749, 0.216, 0.8642], ["Ta", 0.6169, 0.4265, 0.6504], ["O", 0.5719, 0.9155, 0.6016], ["Ge", 0.1438, 0.5053, 0.6091], ["Ta", 0.9685, 0.2432, 0.6374], ["Ge", 0.3565, 0.8529, 0.698], ["O", 0.7847, 0.9916, 0.9529], ["O", 0.4265, 0.92, 0.7405], ["O", 0.0011, 0.7969, 0.9546], ["Ta", 0.8161, 0.9941, 0.8946], ["Ge", 0.02, 0.992, 0.6395], ["Ta", 0.6984, 0.5475, 0.7361], ["O", 0.9651, 0.9354, 0.5935], ["Ge", 0.4972, 0.2342, 0.7966], ["O", 0.8162, 0.3144, 0.655], ["O", 0.1389, 0.6272, 0.6414], ["O", 0.4821, 0.8115, 0.959], ["O", 0.1981, 0.1924, 0.9166], ["O", 0.6646, 0.5197, 0.5231], ["Ta", 0.85, 0.1029, 0.7848], ["Ta", 0.0879, 0.716, 0.688], ["O", 0.1529, 0.305, 0.8407], ["O", 0.9032, 0.0492, 0.5244], ["O", 0.0824, 0.0343, 0.4617], ["O", 0.46, 0.3639, 0.7725], ["O", 0.8255, 0.9501, 0.7613], ["O", 0.3849, 0.3943, 0.4481], ["Ta", 0.7392, 0.3757, 0.8342], ["O", 0.2901, 0.461, 0.6174], ["Ta", 0.1223, 0.4718, 0.8451], ["Ge", 0.5858, 0.8867, 0.6537], ["O", 0.3252, 0.3823, 0.8804], ["O", 0.0565, 0.3832, 0.6245], ["Ta", 0.1383, 0.0373, 0.9092], ["O", 0.14, 0.6485, 0.4508], ["Ge", 0.9961, 0.5735, 0.5302], ["O", 0.2078, 0.0585, 0.8581], ["O", 0.4961, 0.6013, 0.472], ["O", 0.9961, 0.4917, 0.4843], ["Ta", 0.8746, 0.405, 0.9234], ["Ta", 0.7897, 0.6742, 0.6338], ["Ge", 0.0248, 0.4717, 0.7527], ["O", 0.2409, 0.0487, 0.5284], ["O", 0.7673, 0.3035, 0.5423], ["O", 0.403, 0.6962, 0.7863], ["O", 0.332, 0.5086, 0.7197], ["O", 0.597, 0.2731, 0.8384], ["O", 0.851, 0.5592, 0.9448], ["O", 0.646, 0.135, 0.4534], ["O", 0.8411, 0.2693, 0.8129], ["O", 0.9716, 0.0516, 0.9063], ["O", 0.0957, 0.1135, 0.9853], ["Ta", 0.9097, 0.208, 0.5266], ["Ta", 0.3582, 0.4314, 0.6696], ["O", 0.1696, 0.6, 0.8775], ["O", 0.9761, 0.3074, 0.9539], ["O", 0.6288, 0.6213, 0.9804], ["O", 0.0956, 0.614, 0.9863], ["O", 0.7197, 0.715, 0.4744], ["O", 0.3341, 0.27, 0.5465], ["O", 0.6556, 0.7214, 0.8309], ["Ge", 0.7566, 0.449, 0.5577], ["O", 0.6731, 0.0791, 0.8909], ["O", 0.9038, 0.4918, 0.5615], ["O", 0.0845, 0.5711, 0.7201], ["O", 0.2527, 0.5016, 0.8043], ["O", 0.2666, 0.8557, 0.4705], ["O", 0.9108, 0.0848, 0.6572], ["O", 0.1708, 0.1107, 0.7178], ["O", 0.4101, 0.3371, 0.9759], ["O", 0.0758, 0.8692, 0.6622], ["O", 0.2447, 0.7543, 0.707], ["O", 0.7147, 0.8041, 0.6577], ["Ge", 0.5054, 0.048, 0.7271], ["O", 0.1272, 0.5542, 0.5584], ["O", 0.8368, 0.0404, 0.8382], ["O", 0.8619, 0.2487, 0.4713], ["O", 0.5451, 0.5754, 0.7443], ["O", 0.3688, 0.1818, 0.8169], ["O", 0.3032, 0.9676, 0.6674], ["Ta", 0.5851, 0.9232, 0.5433], ["Ge", 0.609, 0.6505, 0.5036], ["O", 0.925, 0.6703, 0.6613], ["O", 0.1202, 0.8676, 0.8869], ["O", 0.8302, 0.7504, 0.586], ["O", 0.4229, 0.7824, 0.874], ["O", 0.1174, 0.3475, 0.7585], ["O", 0.7416, 0.9116, 0.5353], ["O", 0.7589, 0.381, 0.9715], ["Ta", 0.3964, 0.4361, 0.9271], ["O", 0.57, 0.1199, 0.7697], ["Ta", 0.5882, 0.2184, 0.9049], ["O", 0.7175, 0.5131, 0.6059], ["O", 0.7633, 0.3086, 0.8925], ["O", 0.7831, 0.5245, 0.8608]]}, "structure_after_r2scan": {"lattice_angstrom": [[11.361, 0.0, 0.0], [0.0, 11.361, 0.0], [0.0, 0.0, 32.981]], "sites_fractional": [["Ge", 0.9771, 0.9723, 0.4238], ["Ge", 0.2846, 0.2813, 0.425], ["Ge", 0.032, 0.5296, 0.4332], ["Ge", 0.2258, 0.7499, 0.429], ["Ge", 0.536, 0.0199, 0.4366], ["Ge", 0.7472, 0.2261, 0.431], ["Ge", 0.4763, 0.4948, 0.4269], ["Ge", 0.7727, 0.7699, 0.4288], ["Ge", 0.1289, 0.3824, 0.3885], ["Ge", 0.3867, 0.1225, 0.391], ["Ge", 0.1189, 0.8722, 0.3819], ["Ge", 0.3686, 0.6353, 0.3864], ["Ge", 0.6334, 0.3796, 0.3928], ["Ge", 0.8744, 0.1224, 0.3848], ["Ge", 0.6284, 0.879, 0.3889], ["Ge", 0.8817, 0.625, 0.3895], ["Ge", 0.0031, 0.2531, 0.3452], ["Ge", 0.2541, 0.0033, 0.3454], ["Ge", 0.9972, 0.7449, 0.342], ["Ge", 0.2489, 0.5048, 0.3434], ["Ge", 0.5076, 0.2518, 0.3466], ["Ge", 0.7493, 0.999, 0.3429], ["Ge", 0.5019, 0.7541, 0.345], ["Ge", 0.753, 0.5009, 0.3462], ["Ge", 0.125, 0.125, 0.3014], ["Ge", 0.375, 0.375, 0.3014], ["Ge", 0.125, 0.625, 0.3014], ["Ge", 0.375, 0.875, 0.3014], ["Ge", 0.625, 0.125, 0.3014], ["Ge", 0.875, 0.375, 0.3014], ["Ge", 0.625, 0.625, 0.3014], ["Ge", 0.875, 0.875, 0.3014], ["Ge", 0.0, 0.0, 0.2583], ["Ge", 0.25, 0.25, 0.2583], ["Ge", 0.0, 0.5, 0.2583], ["Ge", 0.25, 0.75, 0.2583], ["Ge", 0.5, 0.0, 0.2583], ["Ge", 0.75, 0.25, 0.2583], ["Ge", 0.5, 0.5, 0.2583], ["Ge", 0.75, 0.75, 0.2583], ["Ge", 0.125, 0.375, 0.2153], ["Ge", 0.375, 0.125, 0.2153], ["Ge", 0.125, 0.875, 0.2153], ["Ge", 0.375, 0.625, 0.2153], ["Ge", 0.625, 0.375, 0.2153], ["Ge", 0.875, 0.125, 0.2153], ["Ge", 0.625, 0.875, 0.2153], ["Ge", 0.875, 0.625, 0.2153], ["Ge", 0.0, 0.25, 0.1722], ["Ge", 0.25, 0.0, 0.1722], ["Ge", 0.0, 0.75, 0.1722], ["Ge", 0.25, 0.5, 0.1722], ["Ge", 0.5, 0.25, 0.1722], ["Ge", 0.75, 0.0, 0.1722], ["Ge", 0.5, 0.75, 0.1722], ["Ge", 0.75, 0.5, 0.1722], ["Ge", 0.125, 0.125, 0.1292], ["Ge", 0.375, 0.375, 0.1292], ["Ge", 0.125, 0.625, 0.1292], ["Ge", 0.375, 0.875, 0.1292], ["Ge", 0.625, 0.125, 0.1292], ["Ge", 0.875, 0.375, 0.1292], ["Ge", 0.625, 0.625, 0.1292], ["Ge", 0.875, 0.875, 0.1292], ["Ge", 0.9935, 0.0006, 0.085], ["Ge", 0.2504, 0.247, 0.0861], ["Ge", 0.9953, 0.498, 0.0843], ["Ge", 0.2494, 0.7549, 0.0873], ["Ge", 0.4963, 0.9954, 0.0838], ["Ge", 0.7481, 0.2532, 0.0876], ["Ge", 0.4966, 0.5021, 0.0873], ["Ge", 0.7528, 0.7493, 0.085], ["Ge", 0.123, 0.3657, 0.0427], ["Ge", 0.363, 0.1173, 0.0403], ["Ge", 0.1147, 0.865, 0.0438], ["Ge", 0.3736, 0.6301, 0.0451], ["Ge", 0.6272, 0.3815, 0.0459], ["Ge", 0.8629, 0.1293, 0.0423], ["Ge", 0.6253, 0.8703, 0.04], ["Ge", 0.8566, 0.6097, 0.0396], ["Ge", 0.0046, 0.2316, 0.9992], ["Ge", 0.2069, 0.0114, 0.0005], ["Ge", 0.0136, 0.7115, 0.0035], ["Ge", 0.2322, 0.5168, 0.0066], ["Ge", 0.5114, 0.2405, 0.008], ["Ge", 0.719, 0.0278, 0.998], ["Ge", 0.525, 0.7144, 0.9998], ["Ge", 0.7185, 0.4902, 0.9879], ["O", 0.9692, 0.7874, 0.7315], ["O", 0.8571, 0.4361, 0.7341], ["O", 0.5207, 0.0886, 0.551], ["O", 0.5151, 0.9505, 0.4841], ["Ta", 0.4725, 0.6649, 0.8384], ["Ge", 0.2026, 0.1948, 0.5176], ["O", 0.7392, 0.6969, 0.741], ["O", 0.057, 0.2359, 0.5284], ["O", 0.6546, 0.372, 0.7106], ["O", 0.0589, 0.8723, 0.5298], ["O", 0.7036, 0.48, 0.7904], ["Ta", 0.4442, 0.2091, 0.577], ["O", 0.9584, 0.2569, 0.6998], ["Ta", 0.8947, 0.8563, 0.5447], ["O", 0.232, 0.9602, 0.9504], ["O", 0.5525, 0.3179, 0.5986], ["Ta", 0.0928, 0.7187, 0.9083], ["O", 0.7671, 0.1789, 0.7391], ["O", 0.7768, 0.833, 0.8843], ["Ge", 0.8437, 0.7962, 0.7594], ["O", 0.3815, 0.1324, 0.7039], ["O", 0.9443, 0.6677, 0.8838], ["O", 0.4422, 0.6009, 0.9009], ["O", 0.2442, 0.7192, 0.9375], ["O", 0.4675, 0.503, 0.8264], ["O", 0.4695, 0.3202, 0.672], ["Ta", 0.3773, 0.5084, 0.7722], ["O", 0.3145, 0.485, 0.9628], ["Ge", 0.1541, 0.9389, 0.4966], ["Ge", 0.0566, 0.2003, 0.7368], ["Ta", 0.8017, 0.6825, 0.8565], ["Ge", 0.7995, 0.3029, 0.7093], ["O", 0.0944, 0.1107, 0.6326], ["O", 0.4788, 0.5203, 0.6461], ["O", 0.4322, 0.7744, 0.6632], ["O", 0.9259, 0.7038, 0.5171], ["O", 0.6929, 0.5499, 0.6742], ["O", 0.8937, 0.1981, 0.5849], ["O", 0.3586, 0.1468, 0.6184], ["O", 0.4502, 0.1863, 0.8968], ["Ta", 0.2532, 0.1241, 0.6674], ["Ge", 0.3827, 0.7425, 0.919], ["O", 0.8755, 0.8748, 0.4491], ["O", 0.2333, 0.2939, 0.6733], ["O", 0.5364, 0.7489, 0.5321], ["O", 0.6094, 0.1403, 0.9786], ["O", 0.562, 0.3875, 0.894], ["O", 0.8654, 0.7339, 0.8084], ["O", 0.9957, 0.4962, 0.8058], ["O", 0.9942, 0.4167, 0.8849], ["O", 0.9865, 0.1142, 0.7747], ["O", 0.5714, 0.9848, 0.6803], ["O", 0.2137, 0.2221, 0.4667], ["Ta", 0.2905, 0.2052, 0.868], ["Ta", 0.5982, 0.4128, 0.6499], ["O", 0.5313, 0.9032, 0.5963], ["Ge", 0.1202, 0.4949, 0.6085], ["Ta", 0.9427, 0.2321, 0.6357], ["Ge", 0.3226, 0.8403, 0.6932], ["O", 0.7894, 0.9743, 0.9552], ["O", 0.3973, 0.9026, 0.7353], ["O", 0.0021, 0.7704, 0.9544], ["Ta", 0.8052, 0.9932, 0.8959], ["Ge", 0.9959, 0.982, 0.638], ["Ta", 0.6827, 0.5402, 0.7356], ["O", 0.9341, 0.9301, 0.5927], ["Ge", 0.4807, 0.2216, 0.7875], ["O", 0.7909, 0.3031, 0.6544], ["O", 0.1075, 0.6123, 0.6422], ["O", 0.4753, 0.7958, 0.9568], ["O", 0.1949, 0.1845, 0.9183], ["O", 0.6455, 0.5119, 0.5202], ["Ta", 0.8283, 0.1001, 0.7854], ["Ta", 0.0562, 0.7064, 0.6878], ["O", 0.1637, 0.2931, 0.8429], ["O", 0.8867, 0.0398, 0.5216], ["O", 0.0714, 0.0246, 0.4624], ["O", 0.4284, 0.3476, 0.7642], ["O", 0.7996, 0.9427, 0.7659], ["O", 0.3835, 0.3839, 0.4471], ["Ta", 0.7176, 0.3678, 0.8326], ["O", 0.2679, 0.4562, 0.6165], ["Ta", 0.1172, 0.4546, 0.8435], ["Ge", 0.5473, 0.8648, 0.6471], ["O", 0.3154, 0.3797, 0.8859], ["O", 0.0325, 0.3715, 0.6227], ["Ta", 0.1333, 0.0318, 0.9095], ["O", 0.1356, 0.6369, 0.4492], ["Ge", 0.9806, 0.5645, 0.5275], ["O", 0.2197, 0.0493, 0.8616], ["O", 0.4873, 0.5997, 0.4665], ["O", 0.9871, 0.4826, 0.4819], ["Ta", 0.862, 0.3966, 0.9182], ["Ta", 0.7675, 0.6569, 0.6296], ["Ge", 0.0031, 0.4599, 0.7537], ["O", 0.2337, 0.0442, 0.5247], ["O", 0.7456, 0.2936, 0.5389], ["O", 0.3929, 0.6805, 0.7898], ["O", 0.3111, 0.5041, 0.7169], ["O", 0.5938, 0.2644, 0.8207], ["O", 0.8364, 0.5303, 0.9519], ["O", 0.6378, 0.1313, 0.4513], ["O", 0.8282, 0.273, 0.8092], ["O", 0.9648, 0.0432, 0.9042], ["O", 0.0844, 0.102, 0.9833], ["Ta", 0.8923, 0.1982, 0.525], ["Ta", 0.3396, 0.4238, 0.6682], ["O", 0.1599, 0.5876, 0.8751], ["O", 0.9457, 0.2956, 0.9549], ["O", 0.5971, 0.5898, 0.9764], ["O", 0.1068, 0.5918, 0.9879], ["O", 0.7141, 0.7072, 0.4732], ["O", 0.3181, 0.2652, 0.5439], ["O", 0.6329, 0.6955, 0.8383], ["Ge", 0.7371, 0.4388, 0.5542], ["O", 0.6692, 0.0899, 0.9018], ["O", 0.8842, 0.4821, 0.5572], ["O", 0.0555, 0.5675, 0.7227], ["O", 0.2355, 0.4918, 0.8015], ["O", 0.2534, 0.8424, 0.4721], ["O", 0.889, 0.0753, 0.6572], ["O", 0.1494, 0.1027, 0.7147], ["O", 0.4729, 0.3132, 0.961], ["O", 0.0507, 0.8575, 0.6596], ["O", 0.2131, 0.7445, 0.7062], ["O", 0.6745, 0.7797, 0.6487], ["Ge", 0.4793, 0.0269, 0.721], ["O", 0.1066, 0.547, 0.5583], ["O", 0.8106, 0.0489, 0.8403], ["O", 0.8526, 0.2443, 0.47], ["O", 0.5273, 0.5611, 0.7415], ["O", 0.367, 0.1739, 0.8177], ["O", 0.2725, 0.9571, 0.663], ["Ta", 0.5657, 0.9153, 0.5393], ["Ge", 0.5973, 0.6443, 0.4997], ["O", 0.8956, 0.6658, 0.6615], ["O", 0.1116, 0.8611, 0.8854], ["O", 0.8204, 0.7335, 0.5829], ["O", 0.4021, 0.7953, 0.8702], ["O", 0.0954, 0.3352, 0.7577], ["O", 0.724, 0.9032, 0.5359], ["O", 0.7067, 0.3553, 0.9559], ["Ta", 0.4199, 0.4413, 0.9209], ["O", 0.5447, 0.0995, 0.7624], ["Ta", 0.5986, 0.2349, 0.9188], ["O", 0.6999, 0.4992, 0.6032], ["O", 0.7604, 0.2887, 0.8873], ["O", 0.7763, 0.5092, 0.8677]]}, "definitions": "The barrier for holes is the channel's valence edge less the insulator's, and that for electrons is the insulator's conduction edge less the channel's. By our own rule, the glass's valence edge passes over one filled level for every 20 anions, which in oxides usually puts it 0.2 to 0.7 eV under the highest, and with nitrogen can put it further. Its conduction edge passes over up to as many empty levels that are spread over fewer than ten atoms.", "run_times": ["r²SCAN and HSE06 on the channel's crystal in our DFT code (8 atoms): 44 s on 16 vCPUs (Intel Xeon).", "melt, quench and vibrations of the glass with PET-MAD, 6 runs (99 atoms): 1,919 to 2,270 s each on 4 vCPUs (AMD EPYC).", "r²SCAN relaxation of the glass in our DFT code, 6 runs (99 atoms): 188 to 647 s each on 16 vCPUs (AMD EPYC, Intel Xeon).", "levels of the glass in our DFT code, once with HSE06 and twice with dielectric-dependent PBE0, 6 runs (99 atoms): 262 to 554 s each on 16 vCPUs (AMD EPYC, Intel Xeon).", "melt and quench of the insulator on the channel with PET-MAD, 10 runs (236 atoms): 739 to 1,341 s each on 16 vCPUs (AMD EPYC, Intel Xeon).", "r²SCAN relaxation of the stack in our DFT code, 10 runs (236 atoms): 302 to 1,204 s each on 16 vCPUs (AMD EPYC, Intel Xeon)."]}